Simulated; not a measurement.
{"formula": "V2MoMn3B4", "space_group": "Amm2", "property": "Bader charges", "method": {"name": "r²SCAN, with Bader's analysis of the density", "program": "our DFT code", "known_error": "In our tests on over 100 crystals, our DFT code's and VASP's mean charges of an element differed by 0.01 e in the median, and by about 0.3 e at most, in perchlorates, where our DFT code's match a calculation with all the electrons."}, "notes": ["Sites are numbered by element in the order of the structure's list, and are given only where an element's atoms differ by 0.05 e or more.", "A Bader charge is not an oxidation state: in a salt it's usually smaller, and in an alloy it also counts how the atoms share the space.", "Our own script averages the atoms' charges, and gives any maximum of the density on a bond between two like atoms of a non-metal or metalloid to those atoms.", "Electrons between the atoms, as in an electride, count as an atom's unless the density has a maximum there.", "The remaining notes are on the crystal's structure and ground state.", "r²SCAN can give a metal moments that are too large, or that the real one lacks, and can choose the wrong order."], "structure": {"cell": {"a": 3.069, "b": 8.03, "c": 7.887}, "sites": [["V", "4d", 0, 0.1776, 0], ["Mo", "2a", 0, 0, 0.3263], ["Mn", "2a", 0, 0, 0.6813], ["Mn", "4e", 0.5, 0.2471, 0.7519], ["B", "2b", 0.5, 0, 0.1084], ["B", "2b", 0.5, 0, 0.8846], ["B", "4e", 0.5, 0.1135, 0.5105]], "relaxed_in": "r²SCAN", "starting_structure": "a calculated one, made by putting other elements into a structure from the Materials Project or the Crystallography Open Database and relaxing it with the learned potential PET-OMat"}, "values": {"mean_charges_e": {"V": 1.16, "Mo": 0.63, "Mn": 0.39, "B": -1.03}, "charges_of_unlike_sites_e": {"Mn1": 0.61, "Mn2": 0.28, "B1": -1.09, "B2": -1.03, "B3": -1.0}, "mean_basin_volumes_Å3": {"V": 8.8, "Mo": 12.6, "Mn": 10.1, "B": 9.2}}, "ground_state": {"method": "r²SCAN", "program": "our DFT code", "energy_above_hull_meV_per_atom": 34, "magnetic_order": "ferrimagnetic"}, "run_times": {"this_property": ["Our DFT code, r²SCAN single point with Bader charges (10 atoms, 900 k-points, spin-polarised): 59 s on 16 vCPUs (AMD EPYC)."]}}